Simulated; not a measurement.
{"formula": "CsCaCl3", "space_group": "Pm-3m", "property": "the gap in a hybrid made for molecules, with unscreened exchange at long range", "method": {"name": "a long-range corrected hybrid, starting from the crystal as relaxed in r²SCAN+rVV10", "program": "dft", "settings": {"hybrid": "CAM-B3LYP"}, "run_in": "CAM-B3LYP", "as_run": ["The DFT code calculated the crystal as relaxed in r²SCAN+rVV10, with no atom moved, in CAM-B3LYP, which has 19% exact exchange at short range and 65% at long range, with parameters fitted to molecules."], "in_general": "CAM-B3LYP (Yanai et al., 2004) and LC-ωPBE (Vydrov and Scuseria, 2006) lack a crystal's screening. Spin–orbit coupling and zero-point motion are left out. Allowing for those, in our tests CAM-B3LYP's gaps were 1 to 3 eV too wide in semiconductors and main-group oxides, and LC-ωPBE's 4 to 5, reaching 5 and 7 with partly filled d shells. CAM-B3LYP was within about 1 eV in alkali halides and alkaline-earth fluorides. The DFT code gives the levels and the moments. Our own scripts find the band edges, taking levels between the k-mesh's points from a like hybrid of shorter range."}, "notes": ["The DFT code calculated the crystal as relaxed in r²SCAN+rVV10, with no atom moved, in CAM-B3LYP, which has 19% exact exchange at short range and 65% at long range, with parameters fitted to molecules."], "structure": {"cell": {"a": 5.367}, "sites": [["Cs", "1a", 0, 0, 0], ["Ca", "1b", 0.5, 0.5, 0.5], ["Cl", "3c", 0, 0.5, 0.5]], "relaxed_in": "r²SCAN+rVV10", "starting_structure": "the ideal cubic perovskite, at the Materials Project's calculated volume"}, "values": {"band_gap_by_CAM-B3LYP_in_eV": 9.79}, "notes_on_the_results": {"notes": ["Band gap (CAM-B3LYP): 9.79 eV, indirect, from R to Γ. The least direct gap is 9.99 eV, at Γ. r²SCAN+rVV10's own gap is 6.11 eV, and its least direct gap is 6.32 eV."]}, "run_times": {"this_calculation": ["CAM-B3LYP single point (5 atoms, 32 k-points): 7 s on 16 vCPUs (AMD EPYC)."]}}